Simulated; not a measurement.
{"formula": "Bi2NiAlO6", "space_group": "R3", "property": "orbital make-up of the electronic states", "method": {"name": "r²SCAN+U (U = 2.4 eV on Ni), with Löwdin's projections of the states", "program": "our DFT code", "known_error": "In our tests on eleven compounds of Cr to Ni, VASP's U, which acts on other orbitals than our DFT code's, gave the d states 1 to 9 points more of the valence edge, in one made the lowest empty state another band's, and moved the d states' centre up by up to 0.4 eV and the anion's p down by up to 0.6 in the five where those were compared, while another choice of orbitals often changes a share by 10 to 60% of itself."}, "notes": ["Our DFT code projects the states on free atoms' orbitals, made orthogonal by Löwdin's method, and our own script averages over energy, so counts and shares are approximate.", "A shell's centre is the mean energy of the middle 80% of its filled states, over all its element's atoms, and its marks are the means around their 10% and 90% points. Its count includes its share of the bonds, so a formally empty shell has one too.", "What a shell has below the lowest energy that is counted, as in the 2s bands of N, O and F, is left out, so its count can be short.", "Energies are from the valence-band top, and states are counted down to −12 eV, or −17 for Bi 6s. A shell may have gaps between its marks, so its centre is a mean and needn't be a level. Weight in a distant band can pull a mark far out, and the centre too.", "The U lowers the filled states of the shell that it acts on and raises the empty ones, so these figures depend on its size.", "The shares of the highest filled and the lowest empty state are means over any states that are degenerate with them. Those within 0.3 eV can differ, since a flatter band nearby can outweigh that state.", "The rest of the states lies in shells that aren't named, such as most elements' outer s, or in no orbital, as between the atoms. Most metals' empty p shells aren't projected on, so their neighbours' counts and shares take in part of that weight.", "These states are calculated without spin–orbit coupling, which would split Bi 6p.", "The remaining notes are on the crystal's structure and ground state.", "In our tests on oxides of divalent Mn or Ni, the gap in r²SCAN with a U was mostly too narrow, by up to 1.8 eV.", "r²SCAN+U can choose the wrong magnetic order, or give one to a crystal that really has none."], "caution": "The crystal's structure or ground state is in some doubt; see the notes after the results.", "values": {"filled_shells": {"Bi 6s": {"electrons_per_atom": 1.7, "centre_eV": -8.5, "lower_mark_eV": -10.1, "upper_mark_eV": -0.9}, "Bi 6p": {"electrons_per_atom": 1.3, "centre_eV": -4.07, "lower_mark_eV": -5.7, "upper_mark_eV": -1.7}, "Al 3p": {"electrons_per_atom": 0.6, "centre_eV": -4.45, "lower_mark_eV": -7.2, "upper_mark_eV": -2.0}, "Ni 3d": {"electrons_per_atom": 8.2, "centre_eV": -2.97, "lower_mark_eV": -5.5, "upper_mark_eV": -1.1}, "O 2p": {"electrons_per_atom": 5.1, "centre_eV": -3.01, "lower_mark_eV": -5.9, "upper_mark_eV": -0.8}}, "shares_within_0.3_eV_of_the_valence_band_top_percent": {"O 2p": 74, "Bi 6s": 15, "Ni 3d": 6, "Bi 6p": 3, "the rest": 2}, "shares_within_0.3_eV_of_the_conduction_band_bottom_percent": {"O 2p": 72, "Bi 6s": 17, "Ni 3d": 4, "Bi 6p": 3, "the rest": 3}, "shares_of_the_highest_filled_state_percent": {"O 2p": 77, "Bi 6s": 13, "Ni 3d": 5, "Bi 6p": 3, "Al 3p": 1, "the rest": 2}, "shares_of_the_lowest_empty_state_percent": {"O 2p": 72, "Bi 6s": 16, "Ni 3d": 5, "Bi 6p": 4, "the rest": 3}}, "structure": {"cell": {"a": 5.437, "c": 13.772}, "sites": [["Bi", "3a", 0, 0, 0], ["Bi", "3a", 0, 0, 0.5083], ["Al", "3a", 0, 0, 0.2238], ["Ni", "3a", 0, 0, 0.7253], ["O", "9b", 0.0991, 0.3367, 0.2909], ["O", "9b", 0.0914, 0.7271, 0.797]], "relaxed_in": "r²SCAN+U (U = 2.4 eV on Ni)", "starting_structure": "a guess, made by putting other elements into a known structure and scaling its cell"}, "ground_state": {"method": "r²SCAN+U", "program": "our DFT code", "energy_above_hull_meV_per_atom": 89, "magnetic_order": "antiferromagnetic", "kind_of_order_is_decided_in_this_method": false}, "notes_on_the_results": {"notes": ["The remaining notes are on the crystal's structure and ground state.", "The magnetic order is undecided, since the states that were compared may fill their orbitals differently.", "The electrons with a U may settle in several states, and this is the lowest that a search found in this cell."]}, "run_times": {"this_property": ["Our DFT code, r²SCAN+U single point with density of states (20 atoms, 168 k-points, 1,008-point k-mesh for the density of states, spin-polarised): 4.9 min on 16 vCPUs (AMD EPYC)."]}}